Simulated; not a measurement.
{"formula": "CaFeSi2O6", "space_group": "P-1", "property": "magnetic ordering temperature, exchange couplings and magnons", "method": {"name": "r²SCAN+U (U = 2.5 eV on Fe) fit to collinear orders' energies, with a classical Monte Carlo", "program": "The DFT code and UppASD 6.0.2", "known_error": "On oxides and fluorides with a U it was mostly too low, and came within a quarter of the measured ordering temperature for 7 of 9 in our first test but only 1 of 11 in a second, where it gave 0.1 to 2 times the measured one, and it was far too high for a ferromagnetic iodide."}, "notes": ["These values belong to the calculated collinear order, which may well not be the real one, and another order would have others.", "The couplings are from the energies of collinear orders, with the relaxed crystal held. 15 runs were made, in cells of up to 60 atoms. The k-meshes have 12 to 36 points.", "The model leaves out anisotropy, which can hold a collinear order against a small gain.", "The Curie–Weiss temperature is much rougher than an ordering temperature, and can have the wrong sign where couplings compete.", "A coupling's neighbours are the number of such pairs that an atom of its first site has, on average.", "With the same couplings, quantum spins S would have mean-field and Curie–Weiss temperatures (S + 1)/S times as large as these classical ones.", "With a U the couplings and magnons may still be too strong. Classical spins order too low, which can hide that in the temperature.", "An element's sites are numbered as they come in the structure.", "The remaining notes are on the crystal's structure and ground state.", "In our tests on oxides, the gap in r²SCAN with a U missed measured ones by 0.5 eV on average, and was about as often too wide as too narrow.", "r²SCAN+U can choose the wrong magnetic order, or give one to a crystal that really has none."], "caution": "Some of these results are doubtful; see the notes after them.", "values": {"curie_temperature_K": null, "mean_field_temperature_K": null, "curie_weiss_temperature_K": 4.2, "model_keeps_the_order": false, "magnon_bandwidth_meV": null, "mean_spins_with_what_they_induce_μB": {"Fe1": 4.0, "Fe2": 4.0}, "chief_couplings": [{"pair": "Fe1–Fe2", "distance_Å": 3.38, "neighbours": 2, "J_meV": 1.24}, {"pair": "Fe1–Fe2", "distance_Å": 5.39, "neighbours": 2, "J_meV": -0.34}, {"pair": "Fe1–Fe2", "distance_Å": 5.69, "neighbours": 2, "J_meV": -0.05}, {"pair": "Fe1–Fe2", "distance_Å": 6.02, "neighbours": 2, "J_meV": 0.01}, {"pair": "Fe2–Fe2", "distance_Å": 5.24, "neighbours": 1, "J_meV": -0.04}, {"pair": "Fe2–Fe2", "distance_Å": 5.28, "neighbours": 1, "J_meV": -0.03}]}, "measured": ["Measured on CaFeSi2O6 (hedenbergite, monoclinic pyroxene, C2/c): Curie-Weiss temperature 35 K (magnetic susceptibility)."], "structure": {"cell": {"a": 7.102, "b": 7.669, "c": 7.722, "alpha": 78.8, "beta": 63.49, "gamma": 75.67}, "sites": [["Ca", "1a", 0, 0, 0], ["Ca", "2i", 0.0664, 0.306, 0.2536], ["Fe", "1d", 0.5, 0, 0], ["Fe", "2i", 0.4425, 0.7116, 0.755], ["Si", "2i", 0.1964, 0.6765, 0.2351], ["Si", "2i", 0.2532, 0.3287, 0.7737], ["Si", "2i", 0.3094, 0.8939, 0.4541], ["O", "2i", 0.047, 0.3252, 0.7317], ["O", "2i", 0.1606, 0.7775, 0.4207], ["O", "2i", 0.2011, 0.9055, 0.6859], ["O", "2i", 0.2343, 0.5323, 0.8047], ["O", "2i", 0.2411, 0.1849, 0.961], ["O", "2i", 0.3045, 0.4687, 0.2479], ["O", "2i", 0.3051, 0.8038, 0.0389], ["O", "2i", 0.342, 0.0716, 0.3028], ["O", "2i", 0.4636, 0.2507, 0.583]], "relaxed_in": "r²SCAN+U (U = 2.5 eV on Fe)", "starting_structure": "a calculated one from the Open Quantum Materials Database"}, "ground_state": {"method": "r²SCAN+U", "program": "dft", "energy_above_hull_meV_per_atom": 8, "magnetic_order": "ferromagnetic", "kind_of_order_is_decided_in_this_method": false}, "notes_on_the_results": {"notes": ["They are fitted to E = −Σ J e·e over pairs of unit vectors, so a positive J favours parallel spins. There are 7 couplings, out to 6.0 Å, which take in those of longer bonds. Of the couplings, 1 is too small to tell from none, and taken as none. The fit misses the energies by 0.01 meV per spin, where those energies span 2.2 meV per spin. One of the orders lies 0.55 meV per spin below the calculated order.", "All of one atom's couplings add up to: Fe1 +1.72, Fe2 +0.79 meV.", "Cooled in UppASD, the model ends in another collinear order, 0.55 meV per spin below this order. That gain is 49.9% of the cooled state's energy. In that state the Fe1–Fe2 pairs at 5.39 Å that are parallel in this order have a mean cosine of −1.00, and the Fe1–Fe2 pairs at 5.69 Å that are parallel in this order have a mean cosine of −1.00.", "In a classical Monte Carlo (UppASD) the cooled state orders at 2.2 K, against 9.0 K in mean field. Since that state isn't the collinear order that was calculated, neither of its temperatures is given as a value. In one direction its order has next to no stiffness, since its layers or chains are hardly coupled or since couplings cancel, and a lone layer or chain of such spins never quite orders. So the Monte Carlo's figure is only an estimate: the temperature at which the order spreads across the finite sample that was simulated, or across one of its layers. Whether and where the real crystal orders would depend on its anisotropy and on quantum fluctuations, which are left out.", "The remaining notes are on the crystal's structure and ground state.", "The crystal lies 8 meV per atom above another structure of this formula, a measured one (COD 9010072) in space group C2/c.", "The magnetic order is undecided, since the lowest states are too close to rank with confidence.", "The gap depends on the order: in r²SCAN+U and on the same k-points, another state, with opposed spins and no net moment, has a gap that is 0.08 eV wider."]}, "run_times": {"this_property": ["r²SCAN+U single point, 15 runs (spin-polarised): from 17 s (30 atoms, 36 k-points) to 37 s (60 atoms, 18 k-points) on 16 vCPUs, summing to 5.6 min.", "UppASD, classical Heisenberg Monte Carlo temperature scan with the model's ground state (3 spins and 10 couplings per cell, supercells of some thousands of spins): 19 s on 16 vCPUs (Intel Xeon).", "Together these used 95 vCPU-minutes."]}}